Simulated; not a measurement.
{"material": "amorphous HfSiO₄", "defect": "interstitial Na", "method": "These results are calculated by density functional theory, in the hybrid HSE06 unless a key names another functional. The film is modelled by 6 periodic cells, with no surface, which were chosen from 8 for a low energy, a wide gap and few dangling bonds. First the learned potential PET-MAD-S 1.6 quenched them from the melt at about 70 K/ps, with springs to keep hot anions from pairing. r²SCAN then aged each by keeping whichever of over 100 local disturbances lowered it, and r²SCAN+rVV10 relaxed it to zero stress. Plain r²SCAN then relaxed its atoms once more. Each site is a random hollow of a cell. The film only relaxes about the defect, and isn't melted or annealed with it, so an impurity that was there during growth may be bonded otherwise. The search can move the defect by a bond or more, and to another place at each charge. Our plane-wave PAW DFT code relaxed each charge at fixed volume and spin, first in r²SCAN (500 eV) from distorted starts and from the neighbouring charges' structures, and then in HSE06 (450 eV) from the best of those, at Γ. Spin–orbit coupling and zero-point motion are left out. Charged cells have Kumagai and Oba's correction, and vertical levels that of Gake et al., both in our own code, with the film's dielectric constants from perturbation theory in r²SCAN, at Γ in one to three of its cells.", "known_error": "In our tests, mostly on vacancies, H and main-group guests in oxides and nitrides, a site's thermodynamic level in HSE06 moved by 0.05 eV in VASP at the same structures (root mean square), by 0.2 in a cell four times as large, and by 0.2 with 60% more starts, which moved a mean of six sites by 0.1. Most hardly moved, and a few by 1 eV or more. Those starts moved HSE06's vertical levels by 0.4 eV, and formation energies in both HSE06 and r²SCAN by 0.2, apart from two sites in Si₃N₄. Where we compared them, HSE06's gaps of such cells lay from about 1.5 eV under measured ones (SiO₂ and AlN) to about 1 over (Nb₂O₅), so whether a level near an edge is in a real film's gap isn't settled.", "check_against_measurements": "In HSE06, eleven vertical levels in amorphous oxides were 0.9 eV from measured absorption, photoemission and detrapping energies (root mean square), which misses our bar of 0.6, though an absorption also has the attraction that these leave out. The error in a change was 1.2 eV, against 2.1 for predicting none. HSE06's thermodynamic levels in two silicate glasses failed against redox potentials in melts: under 80% of pairs were in order, and changes were worse than predicting none. A melt compensates each charge and these cells don't, and the errors follow the defect's charge, by about 1 eV for each unit.", "definitions": "A level is the Fermi level at which two relaxed charges are equal in energy, whatever barrier lies between them. A vertical level keeps the atoms of its first charge, and has no attraction between electron and hole. Each method's edges are its own highest filled and lowest empty levels of the same cell with nothing added. They can be tail states, and they and the film's own traps can lie on the miscoordinated atoms that a fast quench leaves. U is the level at which a charge gains an electron less that at which it loses one. It is given only at sites where every carrier is on or beside the defect, and the spin on the Na changes in both steps with no bond between anions made or broken, so its mean needn't be the difference of the mean levels. A carrier counts as spread if under about half of it lies in a sphere of 15 atoms' volume. So small a cell can't hold a shallow, hydrogen-like state. A state with no unpaired electron is spin-restricted. Each method has its own state of each charge, which is the lowest that it found, except that one with a spread carrier has to be 0.7 eV lower to count, and one with a carrier trapped elsewhere 0.5 eV. Charges that weren't tried can be lower, as the film itself can trap further carriers. A bond is any contact within 0.45 Å of the covalent radii's sum that no third atom bridges at over 80°. Formation energies have the Fermi level at the method's own valence edge, and exchange atoms with bcc Na. They leave out what the glass itself gained, where undoing the defect shows a gain. If the Na held all the change, its formal valence would be the charge. An atom's spin or share is that in its Voronoi cell.", "charges_tried": ["+1", "0"], "site": "4 of 6", "place_angstrom": [0.74, 1.77, 3.39], "the_host_cells_atoms_by_number_of_bonds_in_r2scan": {"Hf": {"5": 4, "6": 9, "7": 5}, "O": {"2": 37, "3": 33, "4": 2}, "Si": {"4": 18}}, "structure_before_relaxing_made_from_the_r2scan_host": {"lattice_angstrom": [[11.671, 0.136, -0.065], [0.136, 11.793, 0.113], [-0.066, 0.114, 11.023]], "positions_angstrom": {"Hf1": [11.41, 11.2, 8.56], "Hf2": [4.65, 9.94, 5.41], "Hf3": [6.62, 8.73, 2.95], "Hf4": [5.67, 0.86, 3.98], "Hf5": [9.27, 8.8, 1.05], "Hf6": [10.23, 3.2, 1.16], "Hf7": [3.83, 8.27, 1.97], "Hf8": [5.29, 6.45, 5.55], "Hf9": [5.61, 5.52, 9.22], "Hf10": [6.31, 8.98, 8.08], "Hf11": [10.28, 2.3, 8.36], "Hf12": [6.39, 11.01, 0.47], "Hf13": [8.24, 10.66, 5.15], "Hf14": [5.71, 2.35, 0.66], "Hf15": [7.97, 11.83, 8.65], "Hf16": [9.15, 7.39, 5.7], "Hf17": [7.79, 4.68, 6.71], "Hf18": [9.25, 2.15, 4.93], "O19": [7.54, 10.64, 6.95], "O20": [0.67, 1.09, 8.43], "O21": [11.48, 3.58, 7.49], "O22": [1.17, 6.86, 9.68], "O23": [1.81, 2.32, 6.34], "O24": [0.93, 4.69, 5.54], "O25": [10.71, 7.82, 8.32], "O26": [3.38, 10.98, 4.02], "O27": [9.76, 3.53, 10.1], "O28": [8.96, 8.13, 10.3], "O29": [9.8, 1.26, 1.34], "O30": [9.29, 5.88, 3.7], "O31": [0.27, 10.84, 6.74], "O32": [4.72, 10.29, 7.57], "O33": [9.98, 5.2, 1.3], "O34": [6.14, 0.87, 2.03], "O35": [3.28, 0.73, 7.89], "O36": [2.2, 9.01, 2.75], "O37": [5.1, 0.8, 10.74], "O38": [0.75, 9.47, 9.25], "O39": [7.55, 3.04, 0.27], "O40": [1.28, 7.79, 7.23], "O41": [2.63, 3.85, 2.88], "O42": [7.49, 4.55, 8.91], "O43": [5.82, 8.44, 6.19], "O44": [0.48, 3.04, 1.47], "O45": [7.77, 3.82, 4.8], "O46": [8.24, 8.19, 7.69], "O47": [6.71, 10.28, 9.63], "O48": [8.19, 11.91, 10.83], "O49": [2.85, 3.02, 0.34], "O50": [10.01, 11.86, 4.85], "O51": [3.21, 7.4, 0.32], "O52": [4.95, 3.49, 9.88], "O53": [6.02, 0.78, 8.04], "O54": [11.15, 2.63, 5.03], "O55": [9.58, 10.19, 8.83], "O56": [1.72, 5.28, 0.78], "O57": [2.62, 9.2, 5.48], "O58": [9.0, 2.96, 6.75], "O59": [11.02, 7.04, 5.2], "O60": [4.76, 8.36, 3.94], "O61": [8.16, 2.05, 8.95], "O62": [5.77, 5.23, 7.15], "O63": [3.35, 5.34, 9.81], "O64": [4.64, 2.51, 4.15], "O65": [10.49, 0.72, 9.95], "O66": [5.55, 7.44, 8.97], "O67": [5.17, 9.63, 1.46], "O68": [9.67, 0.57, 7.51], "O69": [6.45, 5.68, 0.0], "O70": [5.45, 6.95, 2.13], "O71": [7.2, 4.95, 2.42], "O72": [1.85, 6.92, 4.72], "O73": [10.32, 10.45, 0.78], "O74": [4.59, 5.15, 4.21], "O75": [0.56, 10.4, 4.23], "O76": [7.75, 9.99, 1.79], "O77": [9.26, 3.27, 3.03], "O78": [0.17, 5.55, 3.18], "O79": [9.28, 5.81, 6.89], "O80": [6.27, 10.54, 4.17], "O81": [7.31, 6.32, 5.37], "O82": [7.77, 7.42, 1.72], "O83": [2.49, 3.04, 8.75], "O84": [10.49, 7.73, 2.14], "O85": [10.0, 9.55, 5.61], "O86": [8.04, 8.71, 4.37], "O87": [7.51, 0.94, 4.7], "O88": [4.97, 3.69, 1.9], "O89": [4.8, 0.22, 5.76], "O90": [3.67, 6.99, 6.59], "Si91": [9.37, 8.56, 8.81], "Si92": [6.72, 6.18, 1.47], "Si93": [3.33, 3.66, 9.94], "Si94": [0.61, 7.98, 8.66], "Si95": [10.43, 6.18, 2.49], "Si96": [9.82, 11.92, 0.34], "Si97": [11.12, 10.73, 5.34], "Si98": [4.7, 0.16, 7.4], "Si99": [4.22, 3.85, 3.33], "Si100": [2.11, 9.98, 4.02], "Si101": [0.49, 3.26, 6.1], "Si102": [2.05, 1.76, 7.84], "Si103": [0.53, 5.99, 4.7], "Si104": [2.3, 6.34, 10.68], "Si105": [8.12, 3.38, 9.85], "Si106": [1.89, 3.8, 1.45], "Si107": [8.33, 4.56, 3.47], "Si108": [2.34, 7.66, 6.06], "Na109": [0.74, 1.77, 3.39]}}, "gap_in_hse06_ev": 5.93, "gap_in_r2scan_ev": 4.77, "levels": [{"charges": "+1/0", "above_valence_edge_in_hse06_ev": 5.12, "below_conduction_edge_in_hse06_ev": 0.81, "above_valence_edge_in_r2scan_ev": 4.25, "notes_on_hse06": ["Here a carrier lies mainly on the film's atoms beyond the defect's first neighbours at charge 0, in a trap that the film has anyway or that the defect made."]}], "states_in_hse06": [{"charge": "+1", "unpaired_electrons": 0, "lowest_of_the_charges_tried_at_fermi_levels": "below 5.12 eV", "formation_energy_in_r2scan_ev": -4.92, "correction_included_in_hse06_ev": 0.3, "bonds_of_the_added_Na": "O at 2.28, O at 2.33, O at 2.39, O at 2.72 Å", "unpaired_electrons_tried_in_either_method": [0], "starts": {"HSE06": 1, "r²SCAN": 7}, "largest_force_ev_per_angstrom": 0.034, "relaxed_positions_of_atoms_that_moved_over_0.15_angstrom": {"O26": [3.17, 11.07, 4.1], "O60": [4.72, 8.54, 3.84], "O64": [4.5, 2.43, 4.11], "Na109": [2.32, 1.46, 4.32]}}, {"charge": "0", "unpaired_electrons": 1, "carriers": "some trapped elsewhere in the film", "lowest_of_the_charges_tried_at_fermi_levels": "above 5.12 eV", "formation_energy_in_r2scan_ev": -0.66, "bonds_of_the_added_Na": "O at 2.24, O at 2.28, O at 2.32 Å", "atoms_with_most_spin": [{"atom": "Hf4", "spin": 0.5, "from_the_added_atom_angstrom": 3.5, "bonds": "O at 2.00, O at 2.00, O at 2.07, O at 2.12, O at 2.25 Å"}], "other_minima": [{"uncorrected_energy_over_this_in_hse06_ev": 0.05, "unpaired_electrons": 1}], "unpaired_electrons_tried_in_either_method": [1], "starts": {"HSE06": 3, "r²SCAN": 15}, "largest_force_ev_per_angstrom": 0.027, "relaxed_positions_of_atoms_that_moved_over_0.15_angstrom": {"Hf2": [4.6, 10.13, 5.25], "Hf4": [5.76, 0.98, 3.94], "Hf8": [5.29, 6.35, 5.68], "O26": [2.97, 11.08, 4.2], "O43": [5.65, 8.43, 6.09], "O60": [4.71, 8.73, 3.73], "O64": [4.39, 2.44, 4.06], "O67": [5.19, 9.67, 1.28], "O75": [0.41, 10.04, 4.25], "O80": [6.42, 10.6, 4.2], "O85": [9.95, 9.51, 5.78], "O87": [7.61, 0.9, 4.87], "O89": [4.78, 0.37, 5.72], "O90": [3.61, 6.81, 6.64], "Si100": [1.99, 9.81, 4.06], "Na109": [2.32, 1.45, 4.34]}}]}